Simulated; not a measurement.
{"material": "amorphous SiO₂/largely crystalline HfO₂ with an oxide layer of 75% Nb and 25% Lu", "family": "dipole layers between amorphous silica and largely crystalline hafnia", "design": {"dopant": "Lu", "codopant": "Nb", "share": 75}, "added_cations_1e14_per_cm2": {"Lu": 1.81, "Nb": 5.44}, "method": "Learned potentials made this structure. NEP89 quenched the two films, and PET-MAD relaxed them, and then, with every mass set to 25 u, melted the middle of the stack at 5000 K, held it at 3200 K for 4.5 ps, cooled it to 1400 K in 9 ps and then to 100 K, and relaxed it. r²SCAN at 500 eV (PAW, Γ point, dipole correction) then relaxed it for up to 12 steps, towards 0.12 eV/Å. Atoms tagged 0 stayed where the potentials put them, and those tagged 2 moved as one body. The undoped stacks' and crystalline oxides' values were calculated beforehand in the DFT code, with the same PAW files. A threshold shift is the vacuum step of a blank, which is the same stack with a layer of HfO₂, less this stack's.", "check_against_measurements": "This method missed its check: for six elements, differences between mean shifts were 0.32 V off, where 0.25 was allowed and predicting no change gives 0.44. That supports a large change's direction, and not its size. The other quantities are unchecked. No measured shift was compared for Lu. No measured shift was compared for Nb.", "limits": "There is no silicon channel, gate metal or fixed charge, and the layer was put at the interface by hand. The potentials have no explicit long-range electrostatics. PET-MAD's energies favour large dipoles more than r²SCAN's do, so it probably exaggerates differences between layers. The slab's free faces can set its gap. The melt's height is fixed by an assumed volume for each oxide, which the added thickness mostly repeats.", "note": "This is one small glass. Its step scatters from glass to glass by 0.6 to 1.2 V, depending on the layer, so only the mean of many is a prediction. A state's shares are as the DFT code divides it among the atoms, and another division would give other shares.", "zero_of_the_shifts": "The blank only adds HfO₂ to HfO₂, which should shift nothing, yet its vacuum step lies 0.26 ± 0.05 V from that of the stack with no layer, for an unknown cause. So the zero of these shifts is unsure by about that much, and those from the blank were mostly more negative than the measured ones. This layer's mean shift is negative from the blank and positive from the stack with no layer, so the calculation doesn't show which way it moves a threshold.", "threshold_shift_of_all_cells_V": {"mean": -0.07, "standard_error": 0.066, "cells": 128, "mean_from_the_stack_with_no_layer": 0.194}, "r2SCAN": {"vacuum_step_hafnia_less_silica_eV": -2.162, "slab_gap_eV": 3.09, "highest_filled_state_shares": {"O": 0.92, "Si": 0.04, "Hf": 0.0, "Nb": 0.0, "Lu": 0.04}, "lowest_empty_state_shares": {"O": 0.34, "Si": 0.0, "Hf": 0.06, "Nb": 0.6, "Lu": 0.0}, "threshold_shift_V": 0.7, "largest_force_left_eV_per_angstrom": 0.11, "dopants": {"Lu": {"effective_coordination_number": 5.63, "oxygen_bond_angstrom": 2.207, "share_of_its_oxygens_on_Si": 0.25, "share_of_its_oxygens_on_Hf": 0.58}, "Nb": {"effective_coordination_number": 4.53, "oxygen_bond_angstrom": 1.916, "share_of_its_oxygens_on_Si": 0.16, "share_of_its_oxygens_on_Hf": 0.68}}, "Si_O_Si_bridges": 45, "oxygens_on_one_Si": 6, "O_O_bonds": 0}, "structure_from_the_learned_potentials": {"cell_angstrom": [10.5, 10.5, 30.0], "elements": "O Si O O O O O O O O O O O Si Si Si O O Si Si O O O O Si Si O Si Si O Si O Si O O O O Si O Si Si O O O Si O O O O O Si O O O O O O O Si O Si O Si O O Si Si Si Si O O O Hf O O Hf Hf O O O O O O O O O O O O Hf O O O Hf O Hf O O O O O O Hf O Hf O O Hf Hf Hf O O Hf O O O Hf Hf O O O O Hf O Hf Hf O Hf O Hf O Hf O O Hf Hf O O O Hf O O O Hf O Nb O Nb O Nb Nb O O O O O O O O Nb Nb O O O O O Lu O Lu O", "tags": "01100111000100001100110111110001100100111000001010010110000111100011001111121122222111212221111211212221112211212222112211212122112221122211121211111111111111111111111111", "positions_angstrom": [[9.02, 7.674, 6.248], [7.853, 8.304, 12.322], [3.565, 8.753, 12.16], [6.569, 7.898, 8.858], [5.704, 0.952, 7.9], [2.076, 0.474, 12.738], [6.239, 7.858, 12.309], [2.673, 1.885, 9.582], [7.184, 9.766, 6.31], [5.627, 4.313, 5.682], [6.888, 3.154, 7.567], [1.574, 2.922, 11.638], [9.786, 10.264, 6.208], [10.114, 6.482, 6.586], [3.222, 9.884, 6.528], [6.782, 3.162, 5.938], [9.052, 7.185, 12.538], [0.856, 8.698, 12.49], [4.653, 4.762, 6.948], [9.652, 3.538, 6.223], [5.712, 5.778, 10.509], [0.898, 6.827, 10.851], [3.261, 10.345, 8.08], [6.05, 2.48, 9.921], [4.862, 4.949, 11.61], [1.056, 5.894, 9.529], [1.961, 9.901, 10.377], [0.168, 7.228, 12.273], [9.175, 4.836, 8.845], [6.327, 1.685, 5.448], [5.993, 0.391, 6.376], [6.707, 10.406, 10.017], [2.14, 9.548, 11.958], [0.166, 2.249, 6.081], [3.303, 5.57, 6.523], [0.599, 6.23, 13.499], [5.41, 5.811, 7.914], [2.508, 6.942, 6.94], [5.172, 1.248, 11.964], [4.976, 2.426, 13.082], [7.535, 9.102, 9.477], [2.224, 7.022, 8.533], [3.272, 8.268, 6.448], [9.987, 6.098, 8.178], [8.67, 9.215, 6.739], [1.891, 0.118, 5.907], [8.278, 8.585, 10.778], [4.352, 3.371, 7.784], [1.834, 7.826, 15.253], [10.084, 5.055, 5.776], [0.534, 0.724, 6.61], [10.179, 4.846, 10.08], [1.067, 7.062, 6.229], [0.8, 7.331, 17.532], [5.587, 3.887, 12.652], [8.748, 9.251, 8.36], [8.274, 3.358, 5.367], [9.363, 3.619, 7.806], [5.638, 2.512, 8.373], [3.837, 3.95, 10.877], [6.498, 1.258, 10.942], [4.18, 6.168, 12.443], [1.968, 2.081, 12.979], [4.597, 10.316, 5.808], [0.81, 0.624, 8.24], [6.348, 6.304, 9.114], [2.462, 3.313, 10.327], [4.668, 7.692, 12.751], [2.168, 0.381, 9.13], [7.698, 5.417, 9.109], [7.996, 9.484, 13.357], [1.967, 4.537, 9.366], [9.018, 10.323, 20.441], [2.214, 6.688, 19.669], [7.148, 0.967, 20.397], [2.023, 0.817, 24.201], [2.105, 9.104, 16.72], [0.127, 6.173, 20.734], [3.772, 7.216, 24.632], [3.772, 10.023, 24.573], [7.271, 10.025, 24.581], [7.274, 1.966, 24.631], [3.773, 4.774, 24.578], [7.395, 3.552, 20.906], [7.333, 9.004, 20.987], [3.688, 9.0, 20.989], [9.013, 4.82, 22.625], [4.612, 7.88, 14.369], [9.022, 7.542, 22.817], [9.022, 0.82, 24.203], [5.521, 10.068, 22.619], [5.708, 1.843, 14.483], [3.974, 7.841, 17.169], [1.996, 10.422, 20.468], [0.337, 9.942, 16.601], [2.023, 6.068, 24.205], [0.326, 8.894, 20.88], [6.414, 6.344, 15.666], [9.012, 10.069, 22.619], [9.048, 1.133, 18.846], [7.271, 4.776, 24.586], [5.522, 4.82, 22.624], [5.524, 0.819, 24.204], [1.88, 3.826, 18.927], [5.742, 4.792, 20.438], [3.899, 1.043, 20.395], [3.773, 1.964, 24.631], [0.274, 3.405, 23.105], [3.508, 2.603, 19.013], [1.847, 4.948, 20.57], [2.02, 4.816, 22.622], [0.231, 2.448, 17.07], [3.775, 8.654, 23.102], [2.024, 2.289, 22.813], [5.523, 7.541, 22.819], [2.02, 10.065, 22.618], [3.781, 7.918, 19.233], [8.918, 5.023, 20.427], [0.271, 10.024, 24.57], [0.274, 7.216, 24.631], [3.45, 10.493, 16.328], [0.221, 3.644, 20.924], [0.273, 8.653, 23.101], [3.71, 3.974, 20.863], [7.273, 3.41, 23.108], [0.194, 2.374, 19.123], [7.274, 7.218, 24.633], [3.774, 3.405, 23.105], [4.998, 6.53, 19.821], [7.395, 2.412, 18.978], [0.275, 1.965, 24.63], [9.022, 6.07, 24.208], [5.525, 2.292, 22.819], [9.038, 3.667, 18.879], [5.515, 10.338, 20.598], [5.524, 6.069, 24.209], [9.023, 2.293, 22.817], [0.272, 4.774, 24.576], [5.455, 9.131, 19.056], [7.948, 6.055, 16.886], [5.479, 3.174, 19.212], [2.023, 7.539, 22.815], [7.277, 8.036, 17.287], [7.272, 8.658, 23.105], [5.857, 9.809, 15.74], [0.581, 6.429, 15.381], [7.699, 1.556, 11.935], [5.504, 7.997, 16.0], [9.412, 5.021, 15.943], [9.126, 9.212, 16.791], [5.021, 1.112, 16.226], [9.119, 6.538, 18.863], [3.433, 2.562, 13.499], [7.325, 6.102, 20.966], [0.934, 2.453, 14.142], [8.836, 2.552, 14.898], [6.387, 1.399, 17.464], [8.31, 10.486, 15.932], [2.041, 9.127, 18.861], [10.377, 3.278, 15.515], [0.289, 7.543, 19.319], [6.938, 5.309, 18.456], [1.371, 4.84, 15.706], [9.331, 7.555, 15.813], [3.978, 2.423, 17.081], [9.306, 9.026, 18.853], [7.043, 7.547, 19.433], [0.226, 0.945, 20.733], [7.779, 0.951, 13.959], [1.939, 1.268, 18.928]]}, "structure_after_r2SCAN": {"cell_angstrom": [10.5, 10.5, 30.0], "elements": "O Si O O O O O O O O O O O Si Si Si O O Si Si O O O O Si Si O Si Si O Si O Si O O O O Si O Si Si O O O Si O O O O O Si O O O O O O O Si O Si O Si O O Si Si Si Si O O O Hf O O Hf Hf O O O O O O O O O O O O Hf O O O Hf O Hf O O O O O O Hf O Hf O O Hf Hf Hf O O Hf O O O Hf Hf O O O O Hf O Hf Hf O Hf O Hf O Hf O O Hf Hf O O O Hf O O O Hf O Nb O Nb O Nb Nb O O O O O O O O Nb Nb O O O O O Lu O Lu O", "tags": "01100111000100001100110111110001100100111000001010010110000111100011001111121122222111212221111211212221112211212222112211212122112221122211121211111111111111111111111111", "positions_angstrom": [[9.02, 7.674, 6.248], [8.01, 8.295, 12.282], [3.762, 8.694, 12.112], [6.569, 7.898, 8.858], [5.704, 0.952, 7.9], [2.406, 0.423, 12.76], [6.429, 7.789, 12.276], [2.701, 1.885, 9.582], [7.184, 9.766, 6.31], [5.627, 4.313, 5.682], [6.888, 3.154, 7.567], [1.746, 2.862, 11.724], [9.786, 10.264, 6.208], [10.114, 6.482, 6.586], [3.222, 9.884, 6.528], [6.782, 3.162, 5.938], [9.242, 7.242, 12.582], [1.062, 8.711, 12.519], [4.653, 4.762, 6.948], [9.652, 3.538, 6.223], [5.7, 5.818, 10.504], [0.976, 6.838, 10.843], [3.261, 10.345, 8.08], [6.097, 2.467, 9.91], [4.961, 4.952, 11.645], [1.099, 5.882, 9.54], [2.057, 9.9, 10.391], [0.342, 7.262, 12.283], [9.175, 4.836, 8.845], [6.327, 1.685, 5.448], [5.993, 0.391, 6.376], [6.792, 10.384, 10.028], [2.352, 9.523, 11.946], [0.166, 2.249, 6.081], [3.303, 5.57, 6.523], [0.838, 6.251, 13.468], [5.41, 5.811, 7.914], [2.508, 6.942, 6.94], [5.412, 1.229, 11.998], [5.256, 2.444, 13.069], [7.572, 9.065, 9.476], [2.224, 7.022, 8.533], [3.272, 8.268, 6.448], [9.987, 6.098, 8.178], [8.67, 9.215, 6.739], [1.891, 0.118, 5.907], [8.381, 8.501, 10.721], [4.352, 3.371, 7.784], [2.31, 7.846, 15.14], [10.084, 5.055, 5.776], [0.534, 0.724, 6.61], [10.214, 4.846, 10.061], [1.067, 7.062, 6.229], [1.319, 7.393, 17.458], [5.811, 3.904, 12.595], [8.748, 9.251, 8.36], [8.274, 3.358, 5.367], [9.363, 3.619, 7.806], [5.638, 2.512, 8.373], [3.927, 3.937, 10.944], [6.659, 1.268, 10.898], [4.362, 6.144, 12.588], [2.275, 2.018, 13.012], [4.597, 10.316, 5.808], [0.81, 0.624, 8.24], [6.348, 6.304, 9.114], [2.552, 3.299, 10.373], [4.875, 7.684, 12.764], [2.168, 0.381, 9.13], [7.698, 5.417, 9.109], [8.112, 9.545, 13.241], [2.039, 4.54, 9.451], [9.521, 10.466, 20.349], [2.736, 6.833, 19.613], [7.646, 1.121, 20.314], [2.553, 0.972, 24.117], [2.607, 9.145, 16.596], [0.647, 6.312, 20.653], [4.302, 7.37, 24.549], [4.302, 10.177, 24.49], [7.801, 10.179, 24.497], [7.804, 2.121, 24.548], [4.303, 4.928, 24.495], [7.913, 3.699, 20.828], [7.856, 9.156, 20.908], [4.214, 9.14, 20.91], [9.543, 4.974, 22.541], [4.969, 8.031, 14.36], [9.552, 7.696, 22.734], [9.552, 0.974, 24.12], [6.051, 10.222, 22.536], [6.102, 1.932, 14.426], [4.469, 7.923, 17.11], [2.51, 10.544, 20.373], [0.853, 10.008, 16.527], [2.553, 6.222, 24.122], [0.868, 9.021, 20.792], [6.884, 6.485, 15.564], [9.542, 10.223, 22.536], [9.55, 1.273, 18.789], [7.8, 4.93, 24.503], [6.052, 4.974, 22.54], [6.054, 0.973, 24.121], [2.398, 3.967, 18.846], [6.258, 4.934, 20.344], [4.42, 1.177, 20.313], [4.302, 2.118, 24.547], [0.803, 3.559, 23.022], [4.02, 2.736, 18.946], [2.375, 5.085, 20.484], [2.55, 4.97, 22.539], [0.655, 2.535, 17.034], [4.304, 8.808, 23.019], [2.553, 2.444, 22.73], [6.053, 7.695, 22.736], [2.55, 10.219, 22.534], [4.297, 8.058, 19.157], [9.436, 5.164, 20.349], [0.8, 10.178, 24.487], [0.804, 7.37, 24.547], [3.942, 10.56, 16.264], [0.757, 3.786, 20.859], [0.803, 8.807, 23.018], [4.233, 4.126, 20.787], [7.803, 3.564, 23.024], [0.706, 2.503, 19.07], [7.804, 7.372, 24.55], [4.303, 3.559, 23.021], [5.531, 6.676, 19.722], [7.901, 2.562, 18.887], [0.804, 2.119, 24.546], [9.551, 6.224, 24.125], [6.055, 2.446, 22.736], [9.564, 3.808, 18.822], [6.032, 10.486, 20.512], [6.054, 6.223, 24.125], [9.553, 2.447, 22.733], [0.802, 4.928, 24.493], [5.966, 9.286, 18.963], [8.41, 6.159, 16.799], [5.988, 3.299, 19.142], [2.553, 7.693, 22.732], [7.777, 8.143, 17.211], [7.802, 8.813, 23.022], [6.376, 9.926, 15.702], [1.054, 6.454, 15.326], [7.93, 1.615, 11.795], [5.978, 8.12, 15.921], [9.885, 5.098, 15.944], [9.638, 9.288, 16.688], [5.504, 1.19, 16.183], [9.627, 6.672, 18.784], [3.725, 2.541, 13.53], [7.842, 6.243, 20.873], [1.259, 2.313, 14.207], [9.173, 2.653, 14.879], [6.906, 1.516, 17.388], [8.852, 10.516, 15.743], [2.561, 9.25, 18.754], [10.755, 3.324, 15.473], [0.804, 7.662, 19.238], [7.443, 5.394, 18.374], [1.822, 4.832, 15.549], [9.833, 7.621, 15.743], [4.468, 2.5, 17.029], [9.823, 9.159, 18.775], [7.558, 7.705, 19.354], [0.737, 1.064, 20.664], [8.155, 1.04, 13.825], [2.448, 1.405, 18.871]]}, "run_times": ["melt and quench of 2 cells with the learned potential PET-MAD, 64 runs (170 atoms): 2,197 to 5,024 s each on 4 vCPUs (AMD EPYC, Intel Xeon).", "r²SCAN relaxation, 128 runs (170 atoms): 110 to 1,292 s each on 16 vCPUs (AMD EPYC, Intel Xeon).", "HSE06 single point, 4 runs (170 atoms): 473 to 808 s each on 16 vCPUs (AMD EPYC, Intel Xeon)."]}